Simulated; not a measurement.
{"formula": "NiSb3(PO4)6", "space_group": "R3", "property": "Mössbauer parameters", "of": {"nucleus": "121Sb"}, "method": {"name": "r²SCAN", "program": "dft", "known_error": "In our tests its isomer shifts missed 16 measured ones by 0.5 mm/s on average, and its quadrupole couplings missed 83 measured ones of various elements, three of them Sb's, by 10% in the median."}, "notes": ["The parameters are for atoms at rest. Velocities are for the γ ray of 37.13 keV. They are calculated without the U, on the structure and in the magnetic order that r²SCAN+U gave. The coupling is eQVzz, for the ground level's tabulated quadrupole moment Q of −543 mb (Stone, IAEA, INDC(NDS)-0833, 2021). A site's number counts its element's sites in the structure's order.", "The hyperfine field rests on the calculated magnetic order, leaves out its orbital and dipolar parts, and isn't given as a value. At Sb in Pd₂MnSb it was 15% too large (Phys. Rev. C 13, OSTI 7362589).", "The isomer shift is against InSb, from the density at the nucleus by a straight line that is fitted to the measured shifts of 16 sites. In our tests that line put InSb itself at +0.47 mm/s, and not at zero. How well it ranks similar crystals hasn't been tested.", "Spin–orbit coupling is left out, which can move the gradients at and beside Sb. In our tests it moved some heavy elements' by next to nothing, and Bi's in Bi₂Se₃ by over half.", "The gradients are those of the magnetic state, whose order, uneven filling of the orbitals or slight distortion can give a site a gradient or an asymmetry that the structure's symmetry forbids.", "The remaining notes are on the crystal's structure and ground state.", "In our tests on oxides, the gap in r²SCAN with a U missed measured ones by 0.5 eV on average, and was about as often too wide as too narrow.", "r²SCAN+U can choose the wrong magnetic order, or give one to a crystal that really has none."], "caution": "The crystal's structure or ground state is in some doubt; see the notes after the results.", "structure": {"cell": {"a": 8.273, "c": 22.217}, "sites": [["Ni", "3a", 0, 0, -0.0009], ["Sb", "3a", 0, 0, 0.2092], ["Sb", "3a", 0, 0, 0.4945], ["Sb", "3a", 0, 0, 0.7034], ["P", "9b", 0.0025, 0.7127, 0.6033], ["P", "9b", 0.004, 0.2848, 0.0994], ["O", "9b", 0.0001, 0.8028, 0.5426], ["O", "9b", 0.0334, 0.2027, 0.4418], ["O", "9b", 0.0835, 0.2213, 0.7537], ["O", "9b", 0.0855, 0.2201, 0.0515], ["O", "9b", 0.1429, 0.4612, 0.8279], ["O", "9b", 0.1647, 0.6969, 0.9301], ["O", "9b", 0.1968, 0.7565, 0.6176], ["O", "9b", 0.1976, 0.7532, 0.319]], "relaxed_in": "r²SCAN+U (U = 2.4 eV on Ni)", "starting_structure": "a calculated one from the Alexandria database"}, "values": {"sites": {"Sb1": {"isomer_shift_mm_per_s": 10.03, "quadrupole_coupling_mm_per_s": 0.59, "Vzz_1e21_V_per_m2": -1.35, "asymmetry": 0, "Vzz_axis": "along c", "contact_hyperfine_field_T": null}, "Sb2": {"isomer_shift_mm_per_s": 10.22, "quadrupole_coupling_mm_per_s": 0.31, "Vzz_1e21_V_per_m2": -0.71, "asymmetry": 0, "Vzz_axis": "along c", "contact_hyperfine_field_T": null}, "Sb3": {"isomer_shift_mm_per_s": 9.83, "quadrupole_coupling_mm_per_s": -0.17, "Vzz_1e21_V_per_m2": 0.39, "asymmetry": 0, "Vzz_axis": "along c", "contact_hyperfine_field_T": null}}, "mean_isomer_shift_mm_per_s": 10.03}, "ground_state": {"method": "r²SCAN+U", "program": "dft", "energy_above_hull_meV_per_atom": 13, "magnetic_order": "ferromagnetic", "kind_of_order_is_decided_in_this_method": false}, "notes_on_the_results": {"notes": ["At Sb1 the calculation gives a contact hyperfine field of −1.2 T, counted as positive along the crystal's net spin moment.", "At Sb2 the calculation gives a contact hyperfine field of +1.0 T, counted as positive along the crystal's net spin moment.", "At Sb3 the calculation gives a contact hyperfine field of −0.2 T, counted as positive along the crystal's net spin moment.", "By Löwdin's projections, Sb1's valence shell holds 0.90 s and 1.65 p electrons, of which the p orbital along the axis of Vzz holds 0.55 electrons, and the two across it 0.55 each on average; Sb2's valence shell holds 0.89 s and 1.65 p electrons, of which the p orbital along the axis of Vzz holds 0.55 electrons, and the two across it 0.55 each on average; Sb3's valence shell holds 0.91 s and 1.65 p electrons, of which the p orbital along the axis of Vzz holds 0.55 electrons, and the two across it 0.55 each on average. These counts move charge from anions to cations, so they compare only between sites with like neighbours, and to about 0.03 electron. In our tests an imbalance of under 0.2 electron followed the gradient poorly. In a few test crystals an s electron was worth about −19 mm/s of shift, and a p electron +1.", "The remaining notes are on the crystal's structure and ground state.", "The magnetic order is undecided, since the lowest states are too close to rank with confidence. The spins lie 8.3 Å or more apart and hardly couple, so they would be paramagnetic at all but the lowest temperatures.", "The electrons with a U may settle in several states, and this is the lowest that a search found in this cell."]}, "run_times": {"this_property": ["r²SCAN single point, 3 runs (34 atoms, spin-polarised): from 31 s (25 k-points) to 79 s (98 k-points) on 16 vCPUs (AMD EPYC), summing to 3.1 min.", "r²SCAN single point with electric field gradients (34 atoms, 98 k-points, spin-polarised): 90 s on 16 vCPUs (AMD EPYC).", "Together these used 74 vCPU-minutes."]}}